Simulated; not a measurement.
{"material": "amorphous Sb₃₉Ge₂₂Se₃₉", "family": "selector and phase-change alloys", "design": {"base": "Sb", "second": "Se", "second_percent": 39, "third": "Ge", "third_percent": 22, "fourth": null, "fourth_percent": 0}, "nominal_atomic_percent": {"Ge": 22.0, "Sb": 39.0, "Se": 39.0}, "method": "One cell of this glass, which learned potentials quenched from the melt and DFT then relaxed. One cell's values scatter about the glass's. The melts were cooled under a load, which was chosen to bring six trial glasses near their measured densities. So fast a quench leaves more disorder than a real glass has, and the composition may really crystallise or unmix. VASP then calculated the cells in r²SCAN+rVV10 at one k-point, without spin. A cell counts as relaxed if no force is over 0.15 eV/Å. A learned potential proposes how the ions follow a strain or a field, and directions in which it slides are pinned. That can leave one cell's modulus a fifth too high. The moduli are Voigt's averages, an upper bound. Neighbours are counted within 0.4 Å of the sum of their covalent radii but not across four-membered rings, and their means are over the atoms. The mean bond length averages each kind of bond's median. The formation energy is from the elements' crystals and molecules, whose runs had their own cutoff and k-meshes, with no correction. The electrons' responses are plain r²SCAN's. The spectrum is of independent electrons on a finer mesh, with the empty bands raised by HSE06's shift. Tauc's line is fitted where α is 100,000 to 400,000 per cm. The index is at 1550 nm, from that spectrum alone. The index leaves out the defects' absorption, below the Tauc gap or under 0.25 eV in r²SCAN. A nearly gapless cell's index can be a fifth from the others'.", "check_against_measurements": {"summary": "Against measurements on chalcogenide films and glasses, this method's mean error, and its root-mean-square error in a change, were: density 3% low and 4% (32 cases, and 1 with no value); Young's modulus 14% low and 20% (32 cases); index 7% high and 11% (18 cases); dielectric constant κ 4% high and 24% (8 cases, and 2 with no value); Tauc gap 22% low and 29% (27 cases). Over amorphous materials of all sorts, they were 1% high and 2% for 50 bond lengths, and 1% high and 13% for 53 coordination numbers. Between like materials the Tauc gap did no better than predicting no change. There were too few cases to judge dielectric constant κ. No formation energy or thermal conductivity was compared.", "properties": {"density": {"bar": "met", "least_change_taken_as_resolved": "10%"}, "Young's modulus": {"bar": "missed, with an error in a change of 20%, against a bar of 13% and 44% for predicting no change", "least_change_taken_as_resolved": "22%"}, "refractive index": {"bar": "missed, with an error in a change of 11%, against a bar of 3.5% and 22% for predicting no change", "least_change_taken_as_resolved": "13%"}, "mean bond length": {"bar": "missed, with an error in a change of 2.7% among films, against a bar of 2% and 22% for predicting no change", "least_change_taken_as_resolved": "4%"}, "mean coordination number": {"bar": "missed, with an error in a change of 13% (15% among films), against a bar of 10% and 69% for predicting no change", "least_change_taken_as_resolved": "17%"}}, "failed": {"Tauc gap, between like materials": "an error in a change of 29%, against a bar of 9% and 24% for predicting no change"}}, "atoms_in_the_cell": {"Ge": 22, "Sb": 40, "Se": 40}, "density_g_per_cm3": 5.207, "youngs_modulus_gpa": 25.071, "mean_coordination": 2.863, "mean_bond_length_angstrom": 2.632, "formation_energy_ev_per_atom": -0.061, "bulk_modulus_gpa": 17.059, "shear_modulus_gpa": 9.988, "failures": [], "structure_from_the_learned_potential": {"cubic_cell_side_angstrom": 14.44, "positions_angstrom": {"Ge": [[11.238, 11.199, 4.531], [4.283, 7.201, 2.985], [7.313, 13.094, 9.705], [7.769, 11.744, 4.092], [9.796, 10.64, 11.537], [7.639, 1.036, 1.784], [8.155, 7.309, 11.668], [7.759, 10.91, 13.049], [13.482, 11.741, 11.244], [0.577, 7.765, 3.034], [10.585, 5.264, 12.969], [10.449, 14.423, 10.496], [7.237, 8.119, 4.297], [7.367, 0.766, 4.26], [9.191, 7.04, 5.377], [8.647, 0.302, 12.715], [11.282, 12.539, 12.046], [8.71, 9.846, 7.377], [10.037, 3.401, 5.019], [9.171, 11.516, 9.236], [12.683, 11.762, 7.477], [8.679, 6.088, 7.603]], "Sb": [[11.562, 8.247, 2.026], [11.37, 2.885, 7.303], [0.343, 13.632, 0.2], [1.439, 2.946, 8.438], [1.739, 6.528, 6.068], [5.969, 10.507, 0.778], [11.894, 1.614, 13.566], [1.223, 8.145, 8.921], [1.467, 5.008, 12.537], [3.089, 8.914, 6.789], [1.148, 0.11, 6.194], [3.698, 0.163, 8.881], [0.002, 5.456, 8.364], [3.283, 4.188, 10.21], [4.487, 5.548, 7.923], [1.96, 13.789, 2.573], [5.263, 1.684, 7.039], [8.075, 3.478, 0.84], [12.206, 7.418, 12.661], [3.658, 7.801, 10.402], [3.841, 10.646, 11.009], [11.058, 5.495, 8.68], [1.538, 10.265, 2.914], [3.422, 1.523, 13.201], [7.607, 8.273, 1.622], [6.981, 4.252, 8.591], [1.02, 13.451, 10.526], [5.059, 1.943, 10.796], [0.165, 2.066, 0.008], [0.983, 10.571, 5.758], [13.879, 13.754, 4.006], [10.968, 3.789, 0.727], [11.51, 13.362, 0.179], [13.254, 2.1, 3.46], [9.785, 3.879, 10.746], [3.246, 3.536, 6.254], [4.459, 2.857, 2.128], [2.251, 10.22, 13.41], [12.072, 2.102, 10.653], [10.451, 8.202, 10.527]], "Se": [[14.14, 10.204, 12.964], [4.091, 9.551, 3.246], [8.748, 13.668, 0.595], [5.082, 0.401, 4.774], [13.704, 6.982, 1.228], [5.552, 6.694, 1.078], [1.068, 2.06, 11.974], [2.259, 5.977, 2.966], [5.333, 0.647, 1.074], [10.822, 9.159, 14.179], [6.717, 13.061, 12.075], [6.839, 10.154, 5.71], [2.724, 12.518, 5.902], [6.5, 9.014, 12.136], [7.687, 2.989, 5.157], [2.123, 1.96, 2.936], [9.465, 10.758, 2.827], [7.586, 8.062, 8.453], [13.825, 5.346, 10.993], [8.532, 6.204, 13.755], [7.548, 2.477, 12.962], [10.707, 1.616, 3.577], [2.347, 12.979, 13.058], [13.949, 13.857, 8.133], [8.619, 13.505, 5.421], [5.422, 12.65, 8.423], [10.622, 8.937, 6.162], [13.914, 7.465, 5.14], [6.012, 12.336, 2.674], [10.321, 5.568, 3.876], [1.931, 11.286, 9.394], [2.654, 7.395, 12.778], [12.882, 10.299, 9.437], [13.564, 3.17, 5.903], [12.846, 10.39, 2.85], [10.656, 13.14, 8.269], [5.593, 6.489, 4.872], [3.937, 3.898, 14.202], [6.722, 5.52, 10.879], [8.277, 0.832, 9.585]]}}, "structure_relaxed_by_dft": {"cubic_cell_side_angstrom": 14.534, "positions_angstrom": {"Ge": [[11.227, 10.819, 4.713], [4.344, 7.179, 2.815], [7.345, 13.191, 10.031], [7.715, 11.713, 4.096], [9.772, 10.899, 11.657], [7.765, 1.053, 1.915], [8.222, 7.405, 11.617], [7.744, 10.915, 13.156], [13.446, 11.909, 11.448], [0.703, 7.597, 2.788], [10.674, 5.342, 12.995], [10.761, 0.003, 10.403], [7.211, 8.154, 4.344], [7.366, 0.716, 4.368], [9.228, 7.013, 5.151], [8.673, 0.146, 12.906], [11.25, 12.789, 12.269], [9.043, 10.033, 7.092], [10.056, 3.649, 4.997], [8.983, 11.484, 9.336], [12.593, 11.902, 7.567], [8.929, 6.196, 7.465]], "Sb": [[11.832, 8.305, 2.01], [11.394, 2.835, 7.528], [0.246, 13.644, 0.31], [1.482, 3.198, 8.637], [1.848, 6.473, 5.865], [5.991, 10.435, 0.789], [11.707, 1.625, 13.546], [1.036, 8.238, 9.46], [1.501, 5.106, 12.74], [2.73, 8.89, 7.161], [1.167, 0.062, 6.377], [3.686, 0.223, 9.039], [0.26, 5.776, 8.154], [3.415, 4.357, 10.365], [4.635, 5.621, 8.002], [1.984, 14.068, 2.629], [5.343, 1.614, 7.166], [8.178, 3.496, 0.868], [12.258, 7.528, 12.725], [3.588, 7.877, 10.704], [3.799, 10.765, 11.171], [11.282, 5.517, 8.64], [1.477, 10.161, 2.951], [3.54, 1.556, 13.327], [7.751, 8.302, 1.683], [7.21, 4.372, 8.405], [0.913, 13.567, 10.692], [5.071, 2.03, 10.912], [14.448, 1.971, 14.481], [0.855, 10.554, 5.781], [14.02, 14.05, 4.103], [11.065, 3.848, 0.706], [11.471, 13.611, 0.385], [13.249, 2.295, 3.702], [10.037, 3.907, 10.749], [3.344, 3.534, 6.438], [4.596, 2.927, 2.102], [2.188, 10.376, 13.557], [12.369, 2.21, 10.269], [10.523, 8.505, 10.628]], "Se": [[14.184, 10.257, 13.044], [4.057, 9.505, 3.179], [8.796, 13.672, 0.817], [5.053, 0.343, 4.883], [13.926, 7.209, 0.857], [5.734, 6.739, 0.98], [1.143, 2.093, 12.181], [2.387, 5.951, 2.328], [5.462, 0.689, 1.134], [10.862, 9.19, 14.317], [6.595, 13.048, 12.353], [6.744, 10.179, 5.695], [2.617, 12.482, 5.949], [6.52, 9.098, 12.039], [7.687, 2.92, 5.222], [2.133, 2.142, 2.624], [9.46, 10.668, 2.91], [7.904, 8.201, 8.302], [13.964, 5.433, 11.323], [8.545, 6.226, 13.713], [7.719, 2.405, 13.108], [10.77, 1.61, 3.779], [2.248, 13.068, 13.199], [13.962, 13.943, 8.251], [8.642, 13.481, 5.397], [5.466, 12.858, 8.666], [11.072, 8.446, 5.729], [14.083, 7.071, 4.777], [6.044, 12.351, 2.565], [9.74, 5.578, 3.336], [1.853, 11.377, 9.586], [2.76, 7.439, 13.117], [12.854, 10.5, 9.575], [13.63, 3.081, 6.19], [12.938, 10.528, 2.852], [10.522, 13.203, 8.366], [5.572, 6.461, 4.769], [4.223, 3.908, 14.229], [6.953, 5.505, 10.791], [8.43, 0.837, 10.055]]}}, "run_times": ["melt and quench on a learned NEP in LAMMPS, and an anneal on PET-MAD-S 1.6, 6 runs (98 to 102 atoms): 1,105 to 1,351 s each on 4 vCPUs (AMD EPYC).", "r²SCAN+rVV10 relaxation in VASP, 6 runs (98 to 102 atoms): 375 to 1,826 s each on 16 vCPUs (AMD EPYC, Intel Xeon).", "r²SCAN response to a field in VASP, 3 runs (98 to 102 atoms): 2,916 to 3,822 s each on 16 vCPUs (AMD EPYC).", "r²SCAN+rVV10 force constants in VASP, 2 runs (98 atoms): 388 to 588 s each on 16 vCPUs (AMD EPYC, Intel Xeon).", "r²SCAN+rVV10 elastic constants in VASP, 6 runs (98 to 102 atoms): 631 to 1,219 s each on 16 vCPUs (AMD EPYC, Intel Xeon).", "HSE06 levels in VASP, 4 runs (98 to 102 atoms): 154 to 420 s each on 16 vCPUs (AMD EPYC, Intel Xeon).", "r²SCAN optical spectrum in VASP, 4 runs (98 to 102 atoms): 313 to 757 s each on 16 vCPUs (AMD EPYC, Intel Xeon).", "r²SCAN response to a field in VASP, with no result: 4,771 s on 16 vCPUs (AMD EPYC)."]}